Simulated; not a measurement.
{"formula": "HoHP4O12", "space_group": "P2_1/c", "property": "orbital make-up of the electronic states", "method": {"name": "r²SCAN, with Löwdin's projections of the states", "program": "our DFT code", "known_error": "In our tests on 61 crystals, our DFT code and VASP agreed within 0.05 eV on a centre and 1 point on a share nine times in ten, but another choice of orbitals often changes a share by 10 to 60% of itself, and typically moves a centre by 0.1 eV, or by 0.3 for an early metal's d and 0.7 for a metal's p."}, "notes": ["Our DFT code projects the states on free atoms' orbitals, made orthogonal by Löwdin's method, and our own script averages over energy, so counts and shares are approximate.", "A shell's centre is the mean energy of the middle 80% of its filled states, over all its element's atoms, and its marks are the means around their 10% and 90% points. Its count includes its share of the bonds, so a formally empty shell has one too.", "What a shell has below the lowest energy that is counted, as in the 2s bands of N, O and F, is left out, so its count can be short.", "Energies are from the valence-band top, and states are counted down to −12 eV. A shell may have gaps between its marks, so its centre is a mean and needn't be a level. Weight in a distant band can pull a mark far out, and the centre too.", "The shares of the highest filled and the lowest empty state are means over any states that are degenerate with them. Those within 0.3 eV can differ, since a flatter band nearby can outweigh that state.", "The d shell of Ho is wide enough to take in part of the neighbours' states, so its weight in the filled states can be too high.", "The remaining notes are on the crystal's structure and ground state.", "Ho is calculated as trivalent, with its 4f electrons held in the core, so their moment and levels are left out. Its PAW file is pslibrary's, regenerated with an added f projector that was set by agreement with VASP.", "The gap in r²SCAN is usually too narrow, but the 4f levels that are left out, above all Pr's and Tb's, can really lie inside a wide gap, and make the real one narrower still."], "caution": "Some of these results are doubtful; see the notes after them.", "values": {"filled_shells": {"Ho 5d": {"electrons_per_atom": 1.1, "centre_eV": -3.4, "lower_mark_eV": -5.8, "upper_mark_eV": -0.9}, "H 1s": {"electrons_per_atom": 0.4, "centre_eV": -7.26, "lower_mark_eV": -9.5, "upper_mark_eV": -4.2}, "P 3p": {"electrons_per_atom": 1.1, "centre_eV": -5.66, "lower_mark_eV": -9.9, "upper_mark_eV": -1.9}, "O 2p": {"electrons_per_atom": 5.0, "centre_eV": -2.83, "lower_mark_eV": -7.2, "upper_mark_eV": -0.5}}, "shares_within_0.3_eV_of_the_valence_band_top_percent": {"O 2p": 96, "P 3p": 1, "the rest": 2}, "shares_within_0.3_eV_of_the_conduction_band_bottom_percent": {"O 2p": 6, "H 1s": 6, "P 3p": 1, "Ho 5d": 1, "the rest": 86}, "shares_of_the_highest_filled_state_percent": {"O 2p": 97, "P 3p": 1, "the rest": 2}, "shares_of_the_lowest_empty_state_percent": {"H 1s": 6, "O 2p": 4, "Ho 5d": 1, "the rest": 89}}, "structure": {"cell": {"a": 13.639, "b": 7.121, "c": 9.607, "beta": 101.23}, "sites": [["Ho", "4e", 0.2303, 0.0564, 0.0604], ["H", "4e", 0.2893, 0.6373, 0.9444], ["P", "4e", 0.095, 0.1042, 0.713], ["P", "4e", 0.1125, 0.714, 0.7944], ["P", "4e", 0.3986, 0.152, 0.8106], ["P", "4e", 0.4009, 0.6782, 0.1254], ["O", "4e", 0.0143, 0.6776, 0.8564], ["O", "4e", 0.0825, 0.6174, 0.1862], ["O", "4e", 0.1162, 0.1408, 0.8687], ["O", "4e", 0.1354, 0.5502, 0.7098], ["O", "4e", 0.1642, 0.1735, 0.6233], ["O", "4e", 0.1913, 0.726, 0.4182], ["O", "4e", 0.3338, 0.6841, 0.6738], ["O", "4e", 0.3369, 0.0799, 0.9096], ["O", "4e", 0.3542, 0.5744, 0.9876], ["O", "4e", 0.3586, 0.2093, 0.1998], ["O", "4e", 0.4437, 0.5249, 0.2385], ["O", "4e", 0.4998, 0.7303, 0.5937]], "relaxed_in": "r²SCAN", "starting_structure": "a measured one from the Crystallography Open Database"}, "ground_state": {"method": "r²SCAN", "program": "our DFT code", "energy_above_hull_meV_per_atom": 0, "magnetic_order_without_4f_moments": "none"}, "notes_on_the_results": {"notes": ["The rest of the states lies in shells that aren't named, such as most elements' outer s, or in no orbital, as between the atoms. At the conduction-band bottom it is so large that the named shells are a poor description. Most metals' empty p shells aren't projected on, so their neighbours' counts and shares take in part of that weight."]}, "run_times": {"this_property": ["Our DFT code, r²SCAN single point with density of states (72 atoms, 36 k-points, 240-point k-mesh for the density of states): 5.1 min on 16 vCPUs (AMD EPYC)."]}}